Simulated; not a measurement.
{"formula": "Sc2PdGa2", "space_group": "P4/mbm", "property": "plasma frequency and Fermi velocity", "method": {"name": "r²SCAN", "program": "The DFT code and BoltzTraP2 26.3.1", "known_error": "In our tests on 28 metals, its plasma frequencies missed the measured ones by 13% in the median and were mostly too high, most of all in the magnets Fe and FeSn, at 1.7 and 2.6 times the measured."}, "notes": ["BoltzTraP2 interpolated the bands from 120 irreducible k-points. The sums over the Fermi surface are at 300 K, without spin–orbit coupling. The plasma frequency is Drude's, unscreened. All electrons are taken to have one mean free path λ, which isn't calculated. Correlations that make electrons heavier are left out."], "structure": {"cell": {"a": 6.675, "c": 4.049}, "sites": [["Sc", "4g", 0.1692, 0.6692, 0], ["Pd", "2b", 0, 0, 0.5], ["Ga", "4h", 0.3661, 0.8661, 0.5]], "relaxed_in": "r²SCAN", "starting_structure": "a calculated one from the Open Quantum Materials Database"}, "values": {"plasma_frequency_eV": 3.39, "rms_fermi_velocity_1e5_m_per_s": 3.65, "resistivity_times_mean_free_path_1e-16_ohm_m2": 16.4, "lowest_plasma_frequency_eV": 2.55, "highest_plasma_frequency_eV": 4.63, "resistivity_times_mean_free_path_along_best_axis_1e-16_ohm_m2": 8.9, "resistivity_times_mean_free_path_along_worst_axis_1e-16_ohm_m2": 28.3}, "ground_state": {"method": "r²SCAN", "program": "dft", "energy_above_hull_meV_per_atom": 12, "magnetic_order": "none"}, "notes_on_the_results": {"notes": ["The plasma frequency is 2.55 eV in the ab plane and 4.63 along c, with a root mean square of 3.39. On their own k-mesh, these sums have 0.59 states per eV and atom at the Fermi level.", "The resistivity times λ is 28.3 × 10⁻¹⁶ Ω m² in the ab plane and 8.90 along c, with a harmonic mean of 16.4."]}, "run_times": {"this_property": ["r²SCAN single point with band energies (10 atoms, 250 k-points, bands at 54 k-points): 17 s on 4 vCPUs (AMD EPYC).", "r²SCAN single point with band energies, 2 runs (10 atoms, 250 k-points): 10 s (bands at 120 k-points) and 13 s (bands at 320 k-points) on 16 vCPUs (AMD EPYC).", "BoltzTraP2, band interpolation and Boltzmann transport, 2 runs (10 atoms, 8 bands): 3 s (54 irreducible k-points) and 3 s (120 irreducible k-points) on 4 vCPUs (Intel Xeon).", "Together these used 7.7 vCPU-minutes."]}}